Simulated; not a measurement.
{"material": "amorphous SiO₂/largely crystalline HfO₂ with an oxide layer of 50% Sc and 50% V", "family": "dipole layers between amorphous silica and largely crystalline hafnia", "design": {"dopant": "Sc", "codopant": "V", "share": 50}, "added_cations_1e14_per_cm2": {"Sc": 3.63, "V": 3.63}, "method": "Learned potentials made this structure. NEP89 quenched the two films, and PET-MAD relaxed them, and then, with every mass set to 25 u, melted the middle of the stack at 5000 K, held it at 3200 K for 4.5 ps, cooled it to 1400 K in 9 ps and then to 100 K, and relaxed it. r²SCAN at 500 eV (PAW, Γ point, dipole correction) then relaxed it for up to 12 steps, towards 0.12 eV/Å. Atoms tagged 0 stayed where the potentials put them, and those tagged 2 moved as one body. The undoped stacks' and crystalline oxides' values were calculated beforehand in the DFT code, with the same PAW files. A threshold shift is the vacuum step of a blank, which is the same stack with a layer of HfO₂, less this stack's.", "check_against_measurements": "This method missed its check: for six elements, differences between mean shifts were 0.32 V off, where 0.25 was allowed and predicting no change gives 0.44. That supports a large change's direction, and not its size. The other quantities are unchecked. Measured with Sc alone, in other stacks: −0.05 V for a whole film of its oxide, with fixed charge taken out (Adachi et al., ECS Transactions 11(4), 157, 2007). No measured shift was compared for V.", "limits": "There is no silicon channel, gate metal or fixed charge, and the layer was put at the interface by hand. The potentials have no explicit long-range electrostatics. PET-MAD's energies favour large dipoles more than r²SCAN's do, so it probably exaggerates differences between layers. The slab's free faces can set its gap. The melt's height is fixed by an assumed volume for each oxide, which the added thickness mostly repeats.", "note": "This is one small glass. Its step scatters from glass to glass by 0.6 to 1.2 V, depending on the layer, so only the mean of many is a prediction. A state's shares are as the DFT code divides it among the atoms, and another division would give other shares.", "zero_of_the_shifts": "The blank only adds HfO₂ to HfO₂, which should shift nothing, yet its vacuum step lies 0.26 ± 0.05 V from that of the stack with no layer, for an unknown cause. So the zero of these shifts is unsure by about that much, and those from the blank were mostly more negative than the measured ones. This layer's mean shift is negative from the blank and positive from the stack with no layer, so the calculation doesn't show which way it moves a threshold.", "threshold_shift_of_all_cells_V": {"mean": -0.174, "standard_error": 0.071, "cells": 126, "mean_from_the_stack_with_no_layer": 0.092}, "r2SCAN": {"vacuum_step_hafnia_less_silica_eV": -0.752, "slab_gap_eV": 2.385, "highest_filled_state_shares": {"Si": 0.0, "O": 0.94, "Hf": 0.03, "V": 0.0, "Sc": 0.03}, "lowest_empty_state_shares": {"Si": 0.0, "O": 0.23, "Hf": 0.03, "V": 0.72, "Sc": 0.01}, "threshold_shift_V": -0.874, "largest_force_left_eV_per_angstrom": 0.092, "dopants": {"Sc": {"effective_coordination_number": 4.23, "oxygen_bond_angstrom": 2.055, "share_of_its_oxygens_on_Si": 0.24, "share_of_its_oxygens_on_Hf": 0.59}, "V": {"effective_coordination_number": 3.98, "oxygen_bond_angstrom": 1.721, "share_of_its_oxygens_on_Si": 0.29, "share_of_its_oxygens_on_Hf": 0.47}}, "Si_O_Si_bridges": 44, "oxygens_on_one_Si": 8, "O_O_bonds": 0}, "structure_from_the_learned_potentials": {"cell_angstrom": [10.5, 10.5, 29.0], "elements": "Si Si O O Si O O Si O Si Si Si O O O O Si Si O O O O Si O O O O O Si O Si O O O O O Si O Si O Si O O O O O O O O O Si O Si Si Si Si O Si O O O O O Si Si O O O O O O Si O O O O O O Hf O O O O O Hf O O Hf O Hf O O Hf O O O Hf Hf O Hf Hf O O Hf O O O O Hf Hf O Hf Hf Hf O O O O Hf O O O O O O O Hf O Hf Hf O O Hf O O O O Hf Hf Hf O Hf O O V Sc Sc O O V O O O O O O O O O O O O Sc O Sc V V O", "tags": "100111101110010111010010101001011010100111000111111010001110000100111010112212212112222221111121121222211212222121211112221111112122212121211122111111111111111111111111", "positions_angstrom": [[4.896, 8.596, 12.975], [10.06, 7.42, 6.109], [2.42, 7.739, 7.248], [3.533, 8.479, 9.74], [8.925, 2.61, 12.81], [0.614, 3.48, 9.274], [6.689, 6.229, 9.831], [6.4, 3.985, 6.656], [6.829, 0.976, 10.763], [3.809, 3.717, 11.311], [9.894, 6.616, 11.895], [7.18, 6.887, 5.803], [9.618, 8.591, 7.161], [5.864, 7.538, 12.216], [2.889, 2.609, 8.172], [0.515, 9.637, 9.539], [10.112, 3.99, 10.429], [7.402, 4.8, 9.398], [6.654, 5.325, 5.713], [0.04, 5.07, 11.636], [2.307, 5.9, 5.452], [6.117, 7.909, 5.072], [6.887, 7.459, 10.923], [0.992, 3.598, 6.646], [4.107, 4.225, 9.807], [8.722, 7.001, 5.244], [9.726, 9.608, 11.879], [6.251, 1.048, 8.22], [8.091, 9.01, 7.526], [0.019, 7.112, 13.291], [3.432, 8.661, 8.098], [2.554, 0.489, 10.353], [1.216, 0.912, 16.496], [0.709, 1.144, 8.093], [6.732, 3.595, 10.222], [4.889, 4.062, 7.225], [9.475, 10.082, 13.402], [2.571, 5.163, 7.926], [4.986, 8.916, 5.698], [8.291, 7.0, 11.682], [1.614, 0.18, 9.018], [9.087, 1.117, 13.394], [0.806, 8.001, 5.205], [0.138, 6.085, 6.87], [6.625, 2.439, 6.075], [2.309, 3.478, 11.752], [7.319, 2.803, 12.625], [8.346, 9.245, 14.199], [9.596, 2.702, 11.287], [8.964, 4.888, 9.748], [3.11, 9.56, 10.941], [2.778, 10.134, 8.091], [0.374, 8.925, 10.96], [1.266, 2.675, 7.981], [3.678, 4.028, 8.292], [6.469, 0.862, 6.595], [1.812, 8.983, 11.756], [6.431, 2.464, 11.315], [6.961, 8.031, 16.394], [7.447, 4.266, 7.855], [7.717, 10.283, 6.539], [4.834, 8.659, 7.304], [3.55, 8.438, 5.011], [6.835, 10.451, 9.524], [1.484, 5.181, 6.7], [7.299, 7.582, 7.289], [4.358, 5.046, 12.138], [8.204, 9.827, 8.919], [5.519, 9.246, 14.322], [5.354, 0.035, 5.67], [6.839, 0.182, 16.268], [2.321, 7.546, 5.633], [0.22, 9.551, 18.347], [7.85, 0.779, 20.32], [3.684, 4.27, 23.938], [6.129, 7.764, 23.986], [10.346, 0.799, 20.104], [6.449, 6.012, 22.174], [7.566, 0.764, 22.454], [10.379, 4.256, 20.135], [3.728, 6.009, 21.977], [0.046, 7.401, 10.628], [2.615, 7.794, 20.215], [8.983, 9.512, 21.977], [7.567, 4.263, 22.46], [8.937, 7.765, 23.934], [3.683, 0.765, 23.929], [2.318, 7.761, 22.455], [6.124, 0.76, 23.978], [1.344, 4.249, 18.665], [5.353, 6.139, 18.181], [5.3, 4.01, 16.719], [9.316, 9.492, 19.886], [2.772, 6.046, 18.303], [8.931, 0.766, 23.93], [7.753, 2.477, 18.363], [1.255, 7.742, 18.354], [10.231, 6.012, 23.563], [2.598, 0.724, 20.288], [2.318, 4.264, 22.46], [4.982, 9.51, 23.557], [6.448, 2.514, 22.171], [1.203, 9.513, 22.176], [6.68, 0.689, 18.627], [3.907, 1.555, 15.831], [6.128, 4.259, 23.989], [7.86, 6.021, 18.365], [8.976, 2.518, 21.977], [4.98, 6.011, 23.565], [2.314, 0.764, 22.458], [3.727, 2.52, 21.979], [9.259, 5.975, 19.835], [7.569, 7.762, 22.459], [4.075, 2.389, 19.938], [1.199, 6.012, 22.168], [0.202, 2.571, 18.346], [5.189, 7.764, 20.068], [7.861, 7.742, 20.324], [9.19, 2.552, 19.839], [8.935, 4.27, 23.935], [3.731, 9.51, 21.973], [1.198, 2.513, 22.168], [5.204, 0.666, 20.158], [0.233, 5.906, 18.281], [2.58, 4.285, 20.298], [7.9, 9.499, 18.462], [1.262, 0.782, 18.63], [0.342, 9.882, 14.27], [10.23, 9.512, 23.564], [4.037, 6.038, 19.904], [0.879, 7.76, 23.985], [0.874, 0.764, 23.987], [4.98, 2.513, 23.564], [5.084, 4.192, 19.85], [0.878, 4.26, 23.985], [7.844, 4.255, 20.305], [3.687, 7.763, 23.928], [3.991, 9.465, 19.845], [10.229, 2.513, 23.562], [6.708, 7.759, 18.612], [5.341, 9.49, 18.177], [4.082, 5.764, 16.671], [6.454, 9.511, 22.166], [8.977, 6.014, 21.977], [4.002, 2.791, 16.898], [1.14, 3.852, 13.314], [1.437, 7.993, 14.51], [2.774, 9.835, 14.838], [9.729, 3.61, 13.749], [7.01, 9.318, 15.355], [3.578, 7.668, 13.36], [2.771, 4.115, 16.609], [3.905, 7.672, 16.222], [1.646, 1.972, 13.992], [5.15, 2.042, 18.15], [4.329, 9.738, 11.978], [2.76, 9.612, 18.164], [4.927, 5.652, 14.712], [1.139, 7.72, 16.337], [2.311, 5.432, 14.066], [4.849, 2.509, 11.652], [2.758, 2.44, 18.375], [6.664, 4.294, 18.542], [10.366, 7.717, 19.961], [4.006, 9.53, 16.523], [3.834, 5.905, 13.515], [1.584, 0.584, 14.928], [6.452, 8.929, 10.217]]}, "structure_after_r2SCAN": {"cell_angstrom": [10.5, 10.5, 29.0], "elements": "Si Si O O Si O O Si O Si Si Si O O O O Si Si O O O O Si O O O O O Si O Si O O O O O Si O Si O Si O O O O O O O O O Si O Si Si Si Si O Si O O O O O Si Si O O O O O O Si O O O O O O Hf O O O O O Hf O O Hf O Hf O O Hf O O O Hf Hf O Hf Hf O O Hf O O O O Hf Hf O Hf Hf Hf O O O O Hf O O O O O O O Hf O Hf Hf O O Hf O O O O Hf Hf Hf O Hf O O V Sc Sc O O V O O O O O O O O O O O O Sc O Sc V V O", "tags": "100111101110010111010010101001011010100111000111111010001110000100111010112212212112222221111121121222211212222121211112221111112122212121211122111111111111111111111111", "positions_angstrom": [[4.817, 8.45, 12.917], [10.06, 7.42, 6.109], [2.42, 7.739, 7.248], [3.519, 8.451, 9.728], [8.9, 2.433, 12.773], [0.609, 3.454, 9.271], [6.648, 6.161, 9.796], [6.4, 3.985, 6.656], [6.827, 0.897, 10.76], [3.796, 3.609, 11.305], [9.88, 6.479, 11.834], [7.18, 6.887, 5.803], [9.618, 8.591, 7.161], [5.894, 7.503, 12.171], [2.889, 2.609, 8.172], [0.503, 9.552, 9.494], [10.082, 3.873, 10.438], [7.369, 4.732, 9.411], [6.654, 5.325, 5.713], [0.013, 4.93, 11.634], [2.307, 5.9, 5.452], [6.117, 7.909, 5.072], [6.883, 7.4, 10.869], [0.992, 3.598, 6.646], [4.069, 4.2, 9.819], [8.722, 7.001, 5.244], [9.653, 9.434, 11.799], [6.251, 1.048, 8.22], [8.091, 9.01, 7.526], [-0.027, 6.93, 13.243], [3.432, 8.661, 8.098], [2.494, 0.442, 10.361], [1.003, 0.553, 16.408], [0.709, 1.144, 8.093], [6.676, 3.512, 10.187], [4.889, 4.062, 7.225], [9.366, 9.873, 13.331], [2.571, 5.163, 7.926], [4.986, 8.916, 5.698], [8.29, 6.91, 11.587], [1.58, 0.139, 9.01], [8.972, 0.915, 13.303], [0.806, 8.001, 5.205], [0.138, 6.085, 6.87], [6.625, 2.439, 6.075], [2.302, 3.369, 11.762], [7.305, 2.731, 12.589], [8.177, 9.032, 14.052], [9.579, 2.554, 11.251], [8.924, 4.775, 9.781], [3.057, 9.508, 10.939], [2.778, 10.134, 8.091], [0.345, 8.8, 10.904], [1.266, 2.675, 7.981], [3.678, 4.028, 8.292], [6.469, 0.862, 6.595], [1.762, 8.901, 11.713], [6.406, 2.383, 11.294], [6.832, 7.675, 16.244], [7.447, 4.266, 7.855], [7.717, 10.283, 6.539], [4.834, 8.659, 7.304], [3.55, 8.438, 5.011], [6.829, 10.409, 9.506], [1.484, 5.181, 6.7], [7.299, 7.582, 7.289], [4.428, 4.866, 12.18], [8.22, 9.83, 8.911], [5.323, 8.988, 14.365], [5.354, 0.035, 5.67], [6.762, -0.157, 16.238], [2.321, 7.546, 5.633], [-0.009, 9.099, 18.27], [7.632, 0.308, 20.186], [3.471, 3.784, 23.81], [5.916, 7.278, 23.858], [10.13, 0.335, 20.017], [6.236, 5.526, 22.046], [7.353, 0.278, 22.325], [10.145, 3.778, 20.055], [3.515, 5.523, 21.849], [0.07, 7.261, 10.576], [2.398, 7.307, 20.076], [8.77, 9.026, 21.849], [7.353, 3.777, 22.332], [8.724, 7.278, 23.806], [3.47, 0.279, 23.801], [2.104, 7.275, 22.327], [5.911, 0.274, 23.85], [1.069, 3.771, 18.596], [5.054, 5.741, 17.959], [4.995, 3.543, 16.548], [9.08, 9.03, 19.775], [2.497, 5.526, 18.165], [8.717, 0.28, 23.802], [7.492, 2.013, 18.241], [0.986, 7.258, 18.268], [10.018, 5.526, 23.434], [2.389, 0.258, 20.152], [2.104, 3.777, 22.332], [4.769, 9.024, 23.429], [6.235, 2.028, 22.043], [0.99, 9.027, 22.047], [6.453, 0.224, 18.483], [3.579, 1.064, 15.681], [5.915, 3.773, 23.861], [7.59, 5.542, 18.225], [8.763, 2.031, 21.849], [4.767, 5.525, 23.437], [2.101, 0.278, 22.33], [3.514, 2.034, 21.851], [8.995, 5.496, 19.713], [7.356, 7.276, 22.331], [3.852, 1.925, 19.804], [0.985, 5.526, 22.04], [-0.053, 2.094, 18.25], [4.966, 7.289, 19.93], [7.626, 7.245, 20.19], [8.945, 2.071, 19.722], [8.722, 3.784, 23.807], [3.517, 9.024, 21.845], [0.984, 2.027, 22.04], [4.982, 0.186, 20.011], [-0.039, 5.415, 18.186], [2.364, 3.807, 20.184], [7.655, 9.024, 18.366], [1.03, 0.308, 18.537], [0.206, 9.649, 14.222], [10.016, 9.026, 23.436], [3.798, 5.575, 19.755], [0.666, 7.274, 23.857], [0.66, 0.278, 23.859], [4.766, 2.027, 23.436], [4.852, 3.738, 19.66], [0.664, 3.774, 23.857], [7.608, 3.782, 20.16], [3.473, 7.277, 23.8], [3.774, 8.99, 19.713], [10.015, 2.027, 23.434], [6.479, 7.287, 18.466], [5.105, 8.996, 18.005], [3.754, 5.29, 16.495], [6.24, 9.025, 22.038], [8.763, 5.528, 21.849], [3.722, 2.314, 16.754], [1.148, 3.612, 13.363], [1.324, 7.651, 14.578], [2.583, 9.419, 14.767], [9.736, 3.383, 13.733], [6.897, 9.01, 15.278], [3.545, 7.438, 13.162], [2.495, 3.605, 16.398], [3.373, 7.19, 15.979], [1.541, 1.667, 13.904], [4.881, 1.555, 17.986], [4.274, 9.658, 11.988], [2.535, 9.147, 18.039], [4.974, 5.515, 14.71], [0.713, 7.321, 16.303], [2.363, 5.185, 14.143], [4.816, 2.373, 11.594], [2.517, 2.023, 18.252], [6.425, 3.824, 18.361], [10.122, 7.24, 19.852], [3.777, 9.021, 16.393], [3.86, 5.734, 13.529], [1.507, 0.289, 14.868], [6.447, 8.863, 10.136]]}, "run_times": ["melt and quench of 2 cells with the learned potential PET-MAD, 64 runs (168 atoms): 1,994 to 5,073 s each on 4 vCPUs (AMD EPYC, Intel Xeon).", "r²SCAN relaxation, 128 runs (168 atoms): 128 to 999 s each on 16 vCPUs (AMD EPYC, Intel Xeon).", "HSE06 single point, 4 runs (168 atoms): 721 to 1,553 s each on 16 vCPUs (AMD EPYC, Intel Xeon)."]}